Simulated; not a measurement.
{"material": "AlN with Zn on 8.33% of the cation sites and Ti on 8.33% of the cation sites, as a (0001) film at 0% biaxial strain", "series": ["AlN with 4 X on cation sites and 4 Ti on cation sites, in a cell of 48 formula units, as a film at 0% strain: the element X changes", "AlN with 4 Zn on cation sites and 4 X on cation sites, in a cell of 48 formula units, as a film at 0% strain: the element X changes", "AlN with n Zn on cation sites and n Ti on cation sites, in a cell of 48 formula units, as a film at 0% strain: the number n changes", "AlN with 4 Zn on cation sites and 4 Ti on cation sites, in a cell of 48 formula units, as a film: the strain changes"], "method": "Plane-wave PAW DFT in our DFT code, with static nuclei, in a neutral periodic cell of 48 formula units, Al40Zn4Ti4N48. Structures were searched with the learned potential PET-MAD, which also proposed the steps, and relaxed on r²SCAN+rVV10's forces at the k-point (¼, ¼, ¼). Values in r²SCAN, PBEsol and LDA are each relaxed again in that functional, on its own lattice, and HSE06's are single points on the r²SCAN+rVV10 structures. Energies, gaps and charges are taken on four k-points that include Γ, after a search for lower electronic states, which also tries spin in the main method, and in the others if the gap is narrow. A gap is between the last filled and the first empty level there, a defect's included. The smooth cutoff is centred at 570 eV, or 510 eV in HSE06. The film is a bulk cell with no surfaces, whose plane is held at this strain from the same composition's stress-free wurtzite phase (positive is tensile). Its height is free. The cations are in one fixed quasi-random arrangement. Coordinations are Hoppe's effective ones, with their weighted bond lengths. The layered structure is the wurtzite's own cell, relaxed with each column's mean buckling held at zero, so it needn't be a minimum. Two cells' levels are lined up by the mean electrostatic potential at their N atoms. There is no vibrational, surface or interface energy.", "known_errors": ["The checks against measurements give mean differences, for r²SCAN+rVV10 unless another method is named. Our marks were set beforehand. A value's is in brackets, and changes between compositions or stresses have to be within 50% of their size, with 80% going the right way.", "The lattice constant a, against AlScN and GaScN films: 0.8% off on 13 values (mark 1%); the changes are 31% off; 9 of 9 go the right way. This met our marks.", "The ratio c/a, against AlScN, AlBN, GaScN and ZnMgO films: 0.9% off on 20 values (mark 1.5%); the changes are 33% off; 12 of 12 go the right way. This met our marks.", "The HSE06 gap, against AlScN, AlBN, AlYN and ZnMgO films: 12% off on 13 values (mark 10%); the changes are 39% off; 7 of 8 go the right way. This missed our marks.", "The dopant's share past which rock salt is lower than wurtzite, against where it first appears in films: 33% off on 4 values (mark 25%). This missed our marks. It's 49% against 35 to 40% in AlScN, 37% against 58% in ZnMgO, and 19% against 30% in AlCrN.", "Other dopants weren't checked, nor the effects of vacancies or strain.", "VASP's r²SCAN+rVV10 differs by 1% on 7 energies (of 339 meV per formula unit on average).", "In undoped crystals, on 33 energies (of 350 meV per formula unit on average), the differences from the RPA are 3% for r²SCAN+rVV10, 5% for r²SCAN, 9% for PBEsol, 6% for LDA and 4% for HSE06.", "A doped cell's stress-free phases are searched twice, the second time harder. So a lower form may remain.", "Another quasi-random arrangement of the dopants changed 36 energies between phases by 5% on average, and 27 meV per formula unit at most."], "energy_over_the_wurtzite_phase_meV_per_formula_unit": {"layered hexagonal (held flat)": {"r²SCAN+rVV10": 355.3, "r²SCAN": 361.3, "PBEsol": 318.3, "LDA": 323.7, "HSE06": 353.8, "methods_agree_on_the_sign": "yes"}}, "lowest_of_these": {"r²SCAN+rVV10": "wurtzite", "r²SCAN": "wurtzite", "PBEsol": "wurtzite", "LDA": "wurtzite", "HSE06": "wurtzite"}, "changes": {"from": "AlN with Zn on 8.33% of the cation sites and Ti on 8.33% of the cation sites, stress-free", "the layered hexagonal (held flat) phase's energy over the wurtzite phase's, in meV per formula unit": {"r²SCAN+rVV10": 180.7, "r²SCAN": 176.2, "PBEsol": 175.8, "LDA": 185.9, "HSE06": 179.9, "methods_agree_on_the_sign": "yes"}, "the wurtzite phase's gap, in eV": {"r²SCAN+rVV10": 0.0, "r²SCAN": 0.0, "PBEsol": 0.0, "LDA": 0.0, "HSE06": 0.0, "methods_agree_on_the_sign": "too close to tell"}, "the wurtzite phase's last filled and first empty levels, in eV": {"HSE06": [0.0, 0.0]}}, "phases": {"wurtzite": {"search": "PET-MAD relaxed 17 starts, of which 17 kept this phase, and r²SCAN+rVV10 refined 1.", "r²SCAN+rVV10": {"a_A": 3.137, "c_A": 4.988, "c_over_a": 1.59, "mean_u": 0.3836, "least_and_most_buckling_of_a_column_A": [0.45, 0.63], "volume_per_cation_site_A3": 21.26, "by_element": {"Al": {"coordination": 4.0, "bond_A": 1.889, "bader_charge_e": 2.5}, "Zn": {"coordination": 4.0, "bond_A": 2.026, "bader_charge_e": 1.1}, "Ti": {"coordination": 4.0, "bond_A": 1.922, "bader_charge_e": 2.04}, "N": {"coordination": 3.9, "bond_A": 1.9, "bader_charge_e": -2.35}}, "mean_stress_in_the_plane_GPa": 0.0}, "r²SCAN": {"a_A": 3.141, "c_A": 4.996}, "PBEsol": {"a_A": 3.145, "c_A": 4.993}, "LDA": {"a_A": 3.119, "c_A": 4.951}, "gap_eV": {"r²SCAN+rVV10": 2.02, "r²SCAN": 2.02, "PBEsol": 1.76, "LDA": 1.74, "HSE06": 2.98}}, "layered hexagonal (held flat)": {"r²SCAN+rVV10": {"a_A": 3.137, "c_A": 4.46, "c_over_a": 1.422, "mean_u": 0.5, "least_and_most_buckling_of_a_column_A": [0.0, 0.0], "volume_per_cation_site_A3": 19.01, "by_element": {"Al": {"coordination": 3.5, "bond_A": 1.829, "bader_charge_e": 2.52}, "Zn": {"coordination": 3.4, "bond_A": 1.918, "bader_charge_e": 1.13}, "Ti": {"coordination": 4.0, "bond_A": 1.893, "bader_charge_e": 2.05}, "N": {"coordination": 3.5, "bond_A": 1.84, "bader_charge_e": -2.37}}, "mean_stress_in_the_plane_GPa": -30.4}, "r²SCAN": {"a_A": 3.141, "c_A": 4.477}, "PBEsol": {"a_A": 3.145, "c_A": 4.46}, "LDA": {"a_A": 3.119, "c_A": 4.411}, "gap_eV": {"r²SCAN+rVV10": 1.43, "r²SCAN": 1.44, "PBEsol": 1.15, "LDA": 1.12, "HSE06": 2.33}, "last_filled_and_first_empty_levels'_shifts_from_the_wurtzite_phase_eV": {"HSE06": [0.93, 0.29]}}}, "r²SCAN+rVV10_structure_of_the_wurtzite_phase": {"cell_A": [[9.412, 0.0, 0.0], [0.0, 10.868, 0.0], [0.0, 0.0, 9.976]], "fractional_positions": {"Al": "0.9990 0.9995 0.9987; 0.1669 0.2480 0.9983; 0.0026 0.1637 0.2511; 0.1648 0.4104 0.2510; 0.0006 0.9993 0.5019; 0.1668 0.2456 0.5028; 0.9997 0.1659 0.7502; 0.1648 0.4136 0.7501; 0.0022 0.5005 0.9953; 0.1644 0.7524 0.9960; 0.0004 0.6682 0.2540; 0.1657 0.9220 0.2516; 0.9991 0.5011 0.5052; 0.1621 0.7557 0.5035; 0.0001 0.6677 0.7500; 0.1659 0.9183 0.7517; 0.3339 0.9994 0.9966; 0.5008 0.2491 0.9990; 0.3329 0.1660 0.2500; 0.4989 0.4088 0.2487; 0.4998 0.2451 0.5027; 0.3344 0.1642 0.7512; 0.3324 0.4973 0.9997; 0.4997 0.7521 0.9927; 0.5008 0.9257 0.2536; 0.5014 0.7565 0.5035; 0.5000 0.9183 0.7510; 0.8324 0.2482 0.9949; 0.6646 0.1632 0.2522; 0.6671 0.9994 0.5011; 0.8335 0.2458 0.5028; 0.6654 0.1657 0.7505; 0.8335 0.4162 0.7514; 0.6645 0.4992 0.9924; 0.8356 0.7520 0.9948; 0.8340 0.9220 0.2532; 0.6683 0.4990 0.5050; 0.8364 0.7529 0.5039; 0.6682 0.6681 0.7496; 0.8341 0.9177 0.7507", "Zn": "0.3321 0.0014 0.5040; 0.5022 0.4126 0.7516; 0.3332 0.6708 0.7534; 0.6673 0.0003 0.9997", "Ti": "0.3306 0.6685 0.2375; 0.3327 0.4984 0.4979; 0.8353 0.4142 0.2461; 0.6688 0.6699 0.2472", "N": "0.9992 0.0012 0.1901; 0.1646 0.2490 0.1895; 0.9994 0.1663 0.4408; 0.1595 0.4147 0.4404; 0.9996 0.0022 0.6913; 0.1656 0.2487 0.6925; 0.9997 0.1670 0.9413; 0.1667 0.4157 0.9417; 0.0037 0.5018 0.1904; 0.1606 0.7529 0.1909; 0.9988 0.6644 0.4419; 0.1556 0.9132 0.4361; 0.9998 0.4992 0.6937; 0.1563 0.7555 0.6899; 0.0005 0.6651 0.9421; 0.1650 0.9171 0.9439; 0.3326 0.0004 0.1901; 0.5014 0.2468 0.1913; 0.3323 0.1788 0.4356; 0.5071 0.4152 0.4391; 0.3316 0.9991 0.7047; 0.4994 0.2390 0.6878; 0.3331 0.1679 0.9435; 0.4979 0.4175 0.9561; 0.3311 0.4943 0.1982; 0.5023 0.7557 0.1901; 0.3327 0.6724 0.4346; 0.5092 0.9135 0.4384; 0.3228 0.4958 0.6802; 0.5103 0.7536 0.6888; 0.3316 0.6646 0.9651; 0.4916 0.9117 0.9389; 0.6688 0.0004 0.2027; 0.8342 0.2475 0.1907; 0.6686 0.1674 0.4417; 0.8347 0.4155 0.4389; 0.6690 0.0001 0.6913; 0.8343 0.2513 0.6915; 0.6669 0.1775 0.9375; 0.8347 0.4178 0.9453; 0.6640 0.4989 0.1903; 0.8374 0.7521 0.1910; 0.6686 0.6656 0.4385; 0.8349 0.9160 0.4431; 0.6778 0.5052 0.6898; 0.8343 0.7501 0.6919; 0.6677 0.6665 0.9445; 0.8439 0.9116 0.9375"}}, "run_times": ["one phase's search with PET-MAD, and its r²SCAN+rVV10 relaxations in our DFT code, 2 runs (96 atoms): 166 to 174 s each on 8 vCPUs (AMD EPYC).", "one phase's r²SCAN+rVV10 relaxations in our DFT code as a clamped film, with starts and steps from PET-MAD (96 atoms): 187 s on 8 vCPUs (Intel Xeon).", "one route's r²SCAN+rVV10 relaxations and elastic bands in our DFT code, with starts and steps from PET-MAD (96 atoms): 459 s on 8 vCPUs (AMD EPYC 9755).", "r²SCAN+rVV10 single points in our DFT code, with a search for lower electronic states and Bader charges (96 atoms): 349 s on 8 vCPUs (AMD EPYC 9755).", "the phases, bands and saddle relaxed again in r²SCAN, in our DFT code, with steps from PET-MAD (96 atoms): 468 s on 8 vCPUs (AMD EPYC 9755).", "r²SCAN single points in our DFT code, with a search for lower electronic states (96 atoms): 191 s on 8 vCPUs (AMD EPYC 9755).", "the phases, bands and saddle relaxed again in PBEsol, in our DFT code, with steps from PET-MAD (96 atoms): 333 s on 8 vCPUs (AMD EPYC 9755).", "PBEsol single points in our DFT code, with a search for lower electronic states (96 atoms): 43 s on 8 vCPUs (AMD EPYC 9755).", "the phases, bands and saddle relaxed again in LDA, in our DFT code, with steps from PET-MAD (96 atoms): 349 s on 8 vCPUs (AMD EPYC 9755).", "LDA single points in our DFT code, with a search for lower electronic states (96 atoms): 40 s on 8 vCPUs (AMD EPYC 9755).", "HSE06 single points in our DFT code, with a search for lower electronic states (96 atoms): 26 s on one H100."]}